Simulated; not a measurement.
{"material": "amorphous SiO₂/largely crystalline HfO₂ with an oxide layer of 75% Mg and 25% V", "family": "dipole layers between amorphous silica and largely crystalline hafnia", "design": {"dopant": "V", "codopant": "Mg", "share": 75}, "added_cations_1e14_per_cm2": {"Mg": 5.44, "V": 1.81}, "method": "Learned potentials made this structure. NEP89 quenched the two films, and PET-MAD relaxed them, and then, with every mass set to 25 u, melted the middle of the stack at 5000 K, held it at 3200 K for 4.5 ps, cooled it to 1400 K in 9 ps and then to 100 K, and relaxed it. r²SCAN at 500 eV (PAW, Γ point, dipole correction) then relaxed it for up to 12 steps, towards 0.12 eV/Å. Atoms tagged 0 stayed where the potentials put them, and those tagged 2 moved as one body. The undoped stacks' and crystalline oxides' values were calculated beforehand in the DFT code, with the same PAW files. A threshold shift is the vacuum step of a blank, which is the same stack with a layer of HfO₂, less this stack's.", "check_against_measurements": "This method missed its check: for six elements, differences between mean shifts were 0.32 V off, where 0.25 was allowed and predicting no change gives 0.44. That supports a large change's direction, and not its size. The other quantities are unchecked. No measured shift was compared for V.", "limits": "There is no silicon channel, gate metal or fixed charge, and the layer was put at the interface by hand. The potentials have no explicit long-range electrostatics. PET-MAD's energies favour large dipoles more than r²SCAN's do, so it probably exaggerates differences between layers. The slab's free faces can set its gap. The melt's height is fixed by an assumed volume for each oxide, which the added thickness mostly repeats.", "note": "This is one small glass. Its step scatters from glass to glass by 0.6 to 1.2 V, depending on the layer, so only the mean of many is a prediction. A state's shares are as the DFT code divides it among the atoms, and another division would give other shares.", "zero_of_the_shifts": "The blank only adds HfO₂ to HfO₂, which should shift nothing, yet its vacuum step lies 0.26 ± 0.05 V from that of the stack with no layer, for an unknown cause. So the zero of these shifts is unsure by about that much, and those from the blank were mostly more negative than the measured ones.", "threshold_shift_of_all_cells_V": {"mean": -0.298, "standard_error": 0.081, "cells": 127, "mean_from_the_stack_with_no_layer": -0.029}, "r2SCAN": {"vacuum_step_hafnia_less_silica_eV": -1.122, "slab_gap_eV": 2.961, "highest_filled_state_shares": {"O": 0.94, "Si": 0.01, "Hf": 0.04, "Mg": 0.01, "V": 0.0}, "lowest_empty_state_shares": {"O": 0.28, "Si": 0.02, "Hf": 0.01, "Mg": 0.0, "V": 0.7}, "threshold_shift_V": -0.739, "largest_force_left_eV_per_angstrom": 0.139, "dopants": {"Mg": {"effective_coordination_number": 4.42, "oxygen_bond_angstrom": 2.021, "share_of_its_oxygens_on_Si": 0.32, "share_of_its_oxygens_on_Hf": 0.63}, "V": {"effective_coordination_number": 3.7, "oxygen_bond_angstrom": 1.701, "share_of_its_oxygens_on_Si": 0.38, "share_of_its_oxygens_on_Hf": 0.5}}, "Si_O_Si_bridges": 44, "oxygens_on_one_Si": 8, "O_O_bonds": 0}, "structure_from_the_learned_potentials": {"cell_angstrom": [10.5, 10.5, 28.0], "elements": "O O O O Si O Si O O O O O Si O O Si Si Si O Si Si O O O Si O Si O O Si O O O Si O O O O O Si Si O O Si O O O O O Si Si O O O O O O Si Si O Si O O O Si Si O O Si O O Si O Hf Hf O O O O O O O O O O O O Hf O O Hf Hf O O O Hf Hf O O Hf O Hf Hf O Hf Hf Hf Hf O O Hf O Hf O O O O O O O O O O Hf O O O O Hf Hf Hf Hf O O O O Hf O Hf O O Hf O O Mg Mg V V O O Mg O O O Mg Mg O O O O Mg O O", "tags": "0100111100100001010001101111000100100000111011001000101111110001101011012121122222111221122212221112111211211122221211112111212221121222222121111111111111111111111", "positions_angstrom": [[7.958, 3.794, 7.521], [6.129, 8.422, 9.855], [5.118, 6.359, 5.221], [9.864, 5.05, 5.97], [2.924, 9.685, 9.482], [0.947, 2.825, 9.791], [3.931, 4.99, 10.175], [5.856, 9.867, 11.925], [9.252, 0.925, 7.672], [0.346, 1.408, 5.539], [4.572, 3.983, 11.324], [6.62, 9.999, 7.535], [1.799, 3.466, 8.483], [5.679, 4.941, 7.31], [5.818, 0.955, 5.362], [10.236, 7.562, 12.272], [1.825, 1.175, 6.217], [4.251, 9.727, 12.174], [1.164, 7.209, 6.428], [4.845, 2.131, 5.912], [5.746, 4.946, 5.677], [6.482, 3.569, 9.578], [6.041, 1.78, 11.411], [1.703, 10.051, 6.222], [0.779, 1.317, 10.427], [3.622, 6.043, 13.476], [6.336, 6.884, 10.39], [5.127, 5.973, 9.729], [5.318, 7.782, 7.55], [0.31, 5.913, 7.002], [3.46, 8.271, 5.876], [2.113, 1.536, 14.852], [8.858, 8.914, 8.701], [5.643, 9.071, 8.484], [3.384, 9.078, 10.938], [2.117, 8.838, 8.301], [7.311, 4.863, 5.212], [4.976, 3.59, 5.16], [1.847, 2.175, 7.505], [2.095, 8.552, 6.702], [9.106, 7.379, 9.267], [10.108, 9.162, 12.648], [7.48, 0.338, 9.821], [9.296, 1.217, 6.043], [6.931, 4.063, 12.253], [3.239, 4.015, 9.063], [4.357, 10.012, 8.802], [9.771, 6.56, 8.027], [7.764, 6.548, 9.637], [6.4, 3.652, 7.994], [5.002, 7.804, 5.95], [8.697, 2.614, 5.466], [9.986, 7.44, 10.654], [8.28, 0.032, 5.493], [10.032, 0.417, 9.97], [8.259, 0.523, 12.281], [2.831, 5.93, 10.888], [8.836, 0.012, 8.964], [6.932, 0.45, 11.353], [1.281, 7.132, 12.615], [6.719, 10.214, 5.897], [3.318, 1.574, 5.639], [5.481, 2.404, 7.422], [0.429, 1.282, 12.094], [9.768, 0.248, 12.822], [8.514, 4.124, 6.024], [2.095, 0.503, 9.935], [6.064, 8.851, 5.273], [6.111, 3.348, 11.124], [3.898, 8.792, 13.444], [1.253, 4.799, 7.734], [2.324, 5.918, 12.423], [6.29, 2.506, 21.016], [8.98, 9.488, 18.568], [7.755, 2.504, 22.408], [0.12, 9.618, 17.29], [7.388, 2.412, 16.337], [1.037, 6.006, 21.019], [1.037, 9.511, 21.016], [1.04, 2.509, 21.026], [9.013, 9.519, 20.818], [3.801, 7.76, 22.775], [0.223, 7.714, 15.47], [4.953, 0.841, 15.258], [2.033, 5.727, 17.915], [6.607, 4.252, 22.838], [3.764, 9.52, 20.819], [1.137, 3.222, 14.033], [5.339, 9.563, 17.263], [3.799, 4.258, 22.785], [5.177, 7.754, 21.309], [7.759, 6.003, 22.407], [2.628, 8.079, 18.434], [1.362, 7.759, 22.828], [9.015, 2.507, 20.826], [5.171, 0.756, 21.308], [6.426, 4.416, 16.631], [5.086, 5.916, 17.197], [7.636, 4.136, 18.468], [10.421, 0.759, 21.31], [9.758, 3.596, 14.251], [6.437, 7.776, 17.26], [3.916, 9.546, 18.702], [6.612, 7.754, 22.834], [3.81, 6.139, 18.694], [6.088, 1.01, 17.09], [7.76, 9.508, 22.405], [3.778, 2.434, 18.738], [10.142, 0.804, 19.232], [5.109, 0.86, 19.154], [2.509, 6.006, 22.405], [6.286, 9.506, 21.019], [2.508, 2.508, 22.413], [9.047, 4.258, 22.782], [1.964, 2.862, 18.206], [1.355, 0.756, 22.837], [10.076, 2.435, 17.048], [7.595, 6.114, 16.894], [5.09, 7.729, 19.144], [7.729, 7.773, 18.873], [9.046, 0.756, 22.783], [10.244, 7.672, 19.035], [4.528, 4.29, 19.258], [8.755, 5.958, 18.625], [6.604, 0.756, 22.834], [6.376, 6.731, 11.966], [3.797, 0.759, 22.781], [1.359, 4.26, 22.84], [10.424, 7.759, 21.306], [8.801, 2.451, 18.666], [0.974, 7.574, 17.31], [10.423, 4.256, 21.314], [7.709, 0.734, 18.403], [9.014, 6.009, 20.822], [9.051, 7.76, 22.775], [3.767, 6.004, 20.822], [2.508, 9.511, 22.403], [3.764, 2.511, 20.827], [5.171, 4.253, 21.313], [5.592, 7.62, 15.231], [6.288, 6.002, 21.023], [0.815, 4.205, 17.4], [5.036, 2.748, 17.199], [3.681, 0.683, 12.654], [10.226, 5.9, 14.928], [0.964, 0.96, 17.748], [4.054, 7.508, 14.598], [3.748, 1.478, 14.254], [1.635, 4.483, 12.638], [8.002, 9.12, 16.709], [9.651, 9.314, 15.536], [9.314, 6.592, 13.202], [9.712, 0.528, 14.426], [10.124, 4.233, 19.163], [7.574, 5.674, 13.107], [5.11, 4.595, 13.335], [2.941, 7.641, 15.786], [2.807, 0.539, 18.113], [1.355, 4.53, 15.465], [10.098, 5.86, 17.083], [8.997, 2.189, 15.321], [4.004, 3.091, 13.975], [6.462, 4.877, 14.736]]}, "structure_after_r2SCAN": {"cell_angstrom": [10.5, 10.5, 28.0], "elements": "O O O O Si O Si O O O O O Si O O Si Si Si O Si Si O O O Si O Si O O Si O O O Si O O O O O Si Si O O Si O O O O O Si Si O O O O O O Si Si O Si O O O Si Si O O Si O O Si O Hf Hf O O O O O O O O O O O O Hf O O Hf Hf O O O Hf Hf O O Hf O Hf Hf O Hf Hf Hf Hf O O Hf O Hf O O O O O O O O O O Hf O O O O Hf Hf Hf Hf O O O O Hf O Hf O O Hf O O Mg Mg V V O O Mg O O O Mg Mg O O O O Mg O O", "tags": "0100111100100001010001101111000100100000111011001000101111110001101011012121122222111221122212221112111211211122221211112111212221121222222121111111111111111111111", "positions_angstrom": [[7.958, 3.794, 7.521], [6.129, 8.407, 9.868], [5.118, 6.359, 5.221], [9.864, 5.05, 5.97], [2.904, 9.725, 9.457], [0.904, 2.874, 9.752], [3.927, 5.067, 10.081], [5.776, 9.92, 11.932], [9.252, 0.925, 7.672], [0.346, 1.408, 5.539], [4.568, 4.107, 11.249], [6.62, 9.999, 7.535], [1.799, 3.466, 8.483], [5.679, 4.941, 7.31], [5.818, 0.955, 5.362], [10.244, 7.741, 12.17], [1.825, 1.175, 6.217], [4.151, 9.944, 12.142], [1.164, 7.209, 6.428], [4.845, 2.131, 5.912], [5.746, 4.946, 5.677], [6.499, 3.63, 9.564], [5.842, 1.747, 11.168], [1.703, 10.051, 6.222], [0.748, 1.362, 10.355], [3.602, 6.286, 13.322], [6.346, 6.841, 10.361], [5.134, 6.018, 9.613], [5.318, 7.782, 7.55], [0.31, 5.913, 7.002], [3.46, 8.271, 5.876], [2.084, 2.059, 14.591], [8.858, 8.914, 8.701], [5.643, 9.071, 8.484], [3.32, 9.188, 10.941], [2.117, 8.838, 8.301], [7.311, 4.863, 5.212], [4.976, 3.59, 5.16], [1.847, 2.175, 7.505], [2.095, 8.552, 6.702], [9.114, 7.393, 9.243], [10.03, 9.342, 12.52], [7.446, 0.311, 9.784], [9.296, 1.217, 6.043], [6.942, 3.859, 12.211], [3.24, 4.022, 9.032], [4.357, 10.012, 8.802], [9.771, 6.56, 8.027], [7.794, 6.552, 9.641], [6.4, 3.652, 7.994], [5.002, 7.804, 5.95], [8.697, 2.614, 5.466], [10.042, 7.53, 10.571], [8.28, 0.032, 5.493], [10.002, 0.429, 9.965], [8.146, 0.688, 12.208], [2.849, 6.08, 10.736], [8.814, 0.007, 8.951], [6.828, 0.491, 11.28], [1.296, 7.333, 12.498], [6.719, 10.214, 5.897], [3.318, 1.574, 5.639], [5.481, 2.404, 7.422], [0.368, 1.445, 11.999], [9.68, 0.429, 12.683], [8.514, 4.124, 6.024], [2.056, 0.558, 9.837], [6.064, 8.851, 5.273], [6.027, 3.326, 11.066], [3.691, 9.098, 13.442], [1.253, 4.799, 7.734], [2.325, 6.111, 12.268], [6.188, 2.861, 20.714], [8.882, 9.85, 18.321], [7.652, 2.858, 22.106], [0.031, 9.961, 17.069], [7.372, 2.692, 16.302], [0.934, 6.361, 20.717], [0.935, 9.865, 20.713], [0.937, 2.864, 20.723], [8.91, 9.874, 20.516], [3.699, 8.115, 22.472], [0.237, 8.136, 15.224], [4.896, 1.137, 15.051], [1.941, 6.048, 17.584], [6.505, 4.606, 22.536], [3.662, 9.875, 20.517], [0.845, 3.465, 13.714], [5.212, 9.869, 16.99], [3.697, 4.613, 22.483], [5.075, 8.109, 21.007], [7.657, 6.358, 22.105], [2.494, 8.395, 18.297], [1.26, 8.114, 22.525], [8.913, 2.862, 20.524], [5.069, 1.111, 21.006], [6.338, 4.723, 16.47], [4.97, 6.219, 16.893], [7.542, 4.496, 18.254], [10.319, 1.114, 21.008], [9.423, 3.801, 13.745], [6.345, 8.116, 17.029], [3.782, 9.876, 18.417], [6.51, 8.109, 22.532], [3.701, 6.468, 18.39], [5.981, 1.289, 16.892], [7.657, 9.863, 22.102], [3.666, 2.785, 18.438], [10.053, 1.199, 18.918], [4.986, 1.193, 18.854], [2.407, 6.361, 22.102], [6.184, 9.86, 20.717], [2.406, 2.862, 22.111], [8.945, 4.613, 22.479], [1.886, 3.205, 17.816], [1.253, 1.111, 22.535], [9.974, 2.794, 16.692], [7.484, 6.464, 16.696], [4.994, 8.057, 18.832], [7.634, 8.145, 18.631], [8.944, 1.11, 22.481], [10.148, 8.018, 18.788], [4.441, 4.631, 18.95], [8.662, 6.326, 18.371], [6.502, 1.111, 22.531], [6.397, 6.469, 11.914], [3.695, 1.114, 22.479], [1.256, 4.615, 22.537], [10.322, 8.114, 21.004], [8.675, 2.768, 18.32], [0.906, 7.934, 17.096], [10.321, 4.61, 21.011], [7.586, 1.023, 18.248], [8.912, 6.364, 20.52], [8.949, 8.115, 22.473], [3.664, 6.359, 20.52], [2.406, 9.866, 22.101], [3.662, 2.866, 20.525], [5.069, 4.607, 21.011], [5.526, 7.883, 14.977], [6.186, 6.357, 20.72], [0.683, 4.547, 17.111], [4.943, 3.054, 16.923], [3.629, 0.95, 12.486], [10.188, 6.364, 14.79], [0.866, 1.327, 17.416], [3.954, 7.744, 14.476], [3.75, 1.87, 14.036], [1.618, 4.671, 12.429], [7.891, 9.491, 16.461], [9.561, 9.644, 15.345], [9.32, 6.751, 13.056], [9.652, 0.817, 14.261], [10.035, 4.573, 18.848], [7.959, 5.273, 13.0], [5.316, 5.041, 13.083], [2.9, 7.871, 15.725], [2.697, 0.869, 17.813], [0.996, 4.828, 15.112], [10.002, 6.269, 16.822], [8.777, 2.489, 15.017], [4.26, 3.393, 13.746], [6.626, 5.026, 14.588]]}, "run_times": ["melt and quench of 2 cells with the learned potential PET-MAD, 64 runs (163 atoms): 3,228 to 6,364 s each on 4 vCPUs (AMD EPYC, Intel Xeon).", "r²SCAN relaxation, 128 runs (163 atoms): 107 to 753 s each on 16 vCPUs (AMD EPYC, Intel Xeon).", "HSE06 single point, 4 runs (163 atoms): 547 to 902 s each on 16 vCPUs (AMD EPYC, Intel Xeon)."]}